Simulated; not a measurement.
{"formula": "LaCuZn2", "space_group": "F-43m", "property": "relaxed structure and formation energy", "method": {"name": "r²SCAN", "program": "dft", "known_error": "On alloys and other crystals with few anions or none in our tests, it missed measured formation enthalpies by 0.05 eV per atom and volumes by 1.5% on average. Its competing phases and elements may have used any of our builds. Put on one zero, their energies agreed within 0.13 meV per atom in nine of ten, but about one magnetic run in fifty ended in another state."}, "notes": ["A learned potential took the relaxation's first steps, and DFT finished it. No distortion of lower symmetry was looked for, except any that an order of spins or orbitals brings, so the crystal may be unstable against one.", "The hull is built from a list of measured and predicted phases of these elements, in the same method. Most of those were relaxed by a learned potential and then loosely by DFT, which in a few left the potential's cell as it was.", "In our tests the cohesive energies of 22 transition metals missed by 0.4 eV per atom on average, and a compound carries its elements' errors in proportion.", "The states at the Fermi level are averaged over about 0.1 eV.", "A label such as Zn1 counts that element's sites, in the structure's order.", "The formation energy is relative to double hcp La, fcc Cu and hcp Zn."], "caution": "Some of these results are doubtful; see the notes after them.", "values": {"formation_energy_eV_per_atom": -0.18, "energy_above_hull_meV_per_atom": 150, "cohesive_energy_eV_per_atom": 2.87, "band_gap_eV": 0.0, "states_at_fermi_level_per_eV_per_atom": 0.37, "unenhanced_sommerfeld_coefficient_mJ_per_K2_per_mol_of_atoms": 0.86, "density_g_per_cm3": 7.18, "volume_Å3_per_atom": 19.28, "magnetic_order": "none", "dimensions_of_bonding": 3, "is_polar": false, "nearest_neighbours_Å": {"Cu–Zn": 2.93, "La–Zn": 2.93}, "neighbours": {"La": "10 Zn (4 at 2.93 and 6 at 3.38 Å) and 4 Cu at 2.93 Å", "Cu": "10 Zn (4 at 2.93 and 6 at 3.38 Å) and 4 La at 2.93 Å", "Zn1": "4 Cu at 2.93 Å, 4 Zn at 2.93 Å and 6 La at 3.38 Å", "Zn2": "4 La at 2.93 Å, 4 Zn at 2.93 Å and 6 Cu at 3.38 Å"}, "lowest_mixture_of_other_formulas": [{"formula": "LaCu2Zn3", "space_group": "P6/mmm", "share_of_atoms": 0.5, "formation_energy_eV_per_atom": -0.313, "structure_is_by_analogy": true}, {"formula": "LaZn2", "space_group": "Imma", "share_of_atoms": 0.375, "formation_energy_eV_per_atom": -0.4, "structure_is_from": "the Materials Project"}, {"formula": "LaCu2", "space_group": "P6/mmm", "share_of_atoms": 0.125, "formation_energy_eV_per_atom": -0.195, "structure_is_from": "the Materials Project"}], "energy_above_that_mixture_meV_per_atom": 150}, "structure": {"cell": {"a": 6.756}, "sites": [["La", "4a", 0, 0, 0], ["Cu", "4c", 0.25, 0.25, 0.25], ["Zn", "4b", 0.5, 0.5, 0.5], ["Zn", "4d", 0.75, 0.75, 0.75]], "relaxed_in": "r²SCAN", "before_relaxation": {"source": "a guess, made by putting other elements into a known structure and scaling its cell", "space_group": "F-43m", "cell": {"a": 6.771}, "sites": [["La", "4a", 0, 0, 0], ["Cu", "4c", 0.25, 0.25, 0.25], ["Zn", "4b", 0.5, 0.5, 0.5], ["Zn", "4d", 0.75, 0.75, 0.75]]}}, "notes_on_the_results": {"notes": ["In a separate calculation of its elastic constants at 0 K, a strain lowered the structure's energy, so it came out mechanically unstable. These values are for it undistorted.", "Another structure of this formula, one from Alexandria in space group Cmcm, lies 130 meV per atom below the crystal. That structure has a formation energy of −0.310 eV per atom and 19.0 Å³ per atom, and is listed with 8 atoms in its primitive cell. On its own mesh of k-points, that structure's gap is zero in r²SCAN.", "No lower state came from starting with parallel or opposed spins."]}, "run_times": {"relaxation_and_ground_state": ["The learned potential PET-MAD, first guess at the structure, which DFT may not use (4 atoms): 12 s on 4 vCPUs (Intel Xeon).", "r²SCAN single point, 8 runs: from 4 s (4 atoms, 8×8×8 k-mesh, light settings) to 17 s (8 atoms, 256 k-points, spin-polarised, light settings) on 4 vCPUs (AMD EPYC), summing to 62 s.", "r²SCAN relaxation, 2 runs (4 atoms, 4 steps): 7 s (8×8×8 k-mesh) and 14 s (14×14×14 k-mesh) on 4 vCPUs (AMD EPYC).", "r²SCAN single point with band energies (4 atoms, 8×8×8 k-mesh, bands at 108 k-points): 9 s on 4 vCPUs (AMD EPYC).", "Together these used 6.9 vCPU-minutes."]}}